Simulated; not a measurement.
{"material": "amorphous Al₅₉Si₂₆Zr₁₅ oxide", "nominal_atomic_percent": {"Al": 21.81, "O": 63.03, "Si": 9.61, "Zr": 5.55}, "how_its_cells_were_made": "The learned potential PET-MAD-S 1.6 cooled 6 melts of about 100 atoms (starting temperature 3600 to 4000 K) at 79 to 87 K/ps, with its pressure corrected to DFT's, to 45% of their starting temperature, and then to 300 K in a few ps. VASP, in r²SCAN+rVV10 without spin, then relaxed each glass's atoms and volume at 0 K. Springs kept the hot anions from pairing. So fast a quench leaves more disorder than a real glass has, and the composition may really crystallise or unmix.", "cell": "Number 4 of 6. One cell's values scatter about the glass's.", "atoms_in_the_cell": {"Al": 22, "O": 63, "Si": 10, "Zr": 5}, "structure": {"method": "A learned potential's quench, last relaxed in r²SCAN+rVV10 by our DFT code.", "cubic_cell_side_angstrom": 10.413, "positions_angstrom": {"Al": [[1.54, 7.83, 3.68], [8.54, 5.75, 0.74], [7.82, 10.26, 10.29], [10.11, 4.99, 4.63], [7.44, 5.37, 6.2], [1.25, 0.31, 0.41], [3.95, 0.83, 7.62], [5.43, 1.28, 4.73], [2.86, 2.57, 1.48], [5.42, 1.38, 10.26], [5.89, 6.99, 4.61], [5.24, 3.68, 6.03], [3.77, 5.98, 6.37], [5.21, 3.03, 2.64], [10.04, 4.45, 7.68], [9.02, 0.77, 2.14], [2.84, 8.16, 7.99], [0.69, 7.56, 6.48], [3.41, 0.3, 2.81], [5.05, 9.16, 10.02], [8.92, 1.17, 4.79], [4.96, 3.9, 9.66]], "O": [[1.11, 3.99, 6.88], [4.04, 10.39, 4.59], [2.89, 0.74, 0.95], [5.6, 5.54, 5.68], [6.68, 3.77, 2.21], [3.65, 4.09, 2.45], [2.66, 1.94, 7.92], [8.98, 4.05, 1.16], [8.98, 8.46, 8.91], [2.28, 6.8, 6.97], [4.49, 7.84, 5.25], [8.83, 9.45, 1.11], [6.22, 8.12, 9.31], [8.71, 4.93, 3.53], [9.11, 4.66, 6.1], [1.98, 8.66, 5.16], [2.05, 6.13, 0.13], [9.23, 1.11, 6.59], [5.02, 1.22, 2.83], [7.62, 6.85, 5.13], [7.08, 6.5, 1.31], [8.65, 10.18, 3.65], [0.35, 0.81, 9.35], [0.03, 8.45, 2.91], [0.19, 1.17, 1.48], [0.96, 8.94, 0.52], [2.52, 2.4, 5.43], [8.62, 2.24, 3.2], [0.45, 4.39, 9.3], [0.26, 1.29, 4.51], [3.59, 9.56, 7.0], [5.75, 5.41, 9.49], [4.82, 8.03, 1.16], [6.83, 3.78, 6.79], [5.26, 3.06, 4.42], [9.63, 8.77, 6.05], [5.02, 6.23, 3.06], [1.14, 8.85, 7.78], [4.61, 2.72, 0.75], [4.61, 0.29, 9.13], [2.67, 9.05, 2.66], [6.02, 2.56, 9.1], [8.59, 5.74, 9.45], [3.37, 8.54, 9.62], [3.79, 4.17, 6.91], [7.3, 6.61, 7.61], [8.27, 1.45, 0.6], [5.12, 1.67, 6.58], [0.28, 6.75, 4.76], [4.53, 6.93, 7.74], [9.81, 6.85, 1.1], [3.27, 4.19, 9.42], [0.82, 3.85, 3.95], [10.04, 6.45, 7.53], [3.16, 5.44, 4.81], [2.38, 6.55, 2.69], [2.39, 1.82, 3.05], [1.51, 3.37, 0.72], [6.17, 10.3, 0.49], [7.9, 0.3, 8.61], [6.57, 8.13, 3.31], [7.15, 1.2, 5.31], [9.0, 3.04, 8.43]], "Si": [[2.44, 3.15, 6.87], [1.87, 4.6, 10.06], [5.95, 7.27, 2.06], [5.89, 6.73, 8.59], [10.03, 8.38, 1.31], [1.4, 2.37, 4.26], [8.78, 6.94, 8.44], [3.53, 9.11, 5.43], [3.49, 5.48, 3.28], [8.22, 3.71, 2.61]], "Zr": [[9.89, 2.63, 10.24], [9.87, 10.06, 7.84], [2.71, 7.78, 0.95], [8.85, 8.27, 4.33], [7.42, 1.92, 7.39]]}}, "density": {"method": "The volume that VASP's r²SCAN+rVV10 gave after the learned potential's quench.", "known_error": "It was 4% from the measured density (root mean square) in 45 oxide glasses and dense films.", "g_per_cm3": 3.44}, "thermal_conductivity": {"method": "Calculated by the harmonic theory of Allen and Feldman, in r²SCAN+rVV10 without spin, by our plane-wave PAW DFT code. That relaxed the cell's atoms again at its volume, to 0.003 eV/Å, and found its force constants by perturbation theory, at 500 eV and Γ. They were interpolated to 4×4×4 wavevectors, with the long-ranged forces of the Born charges. A mode's diffusivity sums its couplings to the others by the heat flux, and we gave that sum's delta function a Gaussian's standard deviation of 1.5 meV, which is four spacings of the lower half of the modes. The modes have Bose–Einstein statistics, and the structure is frozen at every temperature. Anharmonicity, the long free paths of sound waves, any electrons' heat and a film's interfaces are left out.", "known_error": "It usually reads low, and it failed its check on films. For about 55 bulk oxide glasses at room temperature, it gave a median 0.8 of the measured value, and 0.65 to 1.1 for eight in ten. About a quarter of those were measured as diffusivities, which we multiplied by our own heat capacities. For 19 oxide and nitride films the median was 0.8 too, but that range was 0.5 to 1.6, and it predicted the changes between one laboratory's films no better than assuming none. In–Zn and In–Ga–Zn oxides read 0.45 to 0.75, and no oxide of Hf or Zr could be checked. Other temperatures are nearly unchecked, and the cold values can be much lower still, as Si₃N₄'s was at 100 K.", "at_300_k_w_per_m_k": 1.22, "along_x_y_and_z_at_300_k_w_per_m_k": [1.25, 1.24, 1.18], "by_temperature_w_per_m_k": {"100 K": 0.504, "150 K": 0.769, "200 K": 0.969, "250 K": 1.12, "300 K": 1.22, "400 K": 1.36, "500 K": 1.44, "600 K": 1.49}}, "dielectric_response": {"method": "Perturbation theory in r²SCAN+rVV10 by our DFT code, on a shifted 2×2×2 mesh, with the ions' part from the harmonic modes at Γ. One soft mode can dominate that part in a cell.", "known_error": "These weren't themselves checked against measurements. In 356 oxide cells both constants were a median 2% above those of a method in VASP, whose static constant erred by about 25% against measured oxides. That one was 1.6 to 1.8 times too high for five of nine films with much La or Zr, and only 0.4 to 0.6 of the four highest measured constants, those of Nb₂O₅, SrTa₂O₆, LaLuO₃ and a bismuth borate.", "electronic_dielectric_constant": 3.01, "static_dielectric_constant": 9.36, "mean_born_charges_e": {"Al": 2.89, "O": -1.9, "Si": 3.28, "Zr": 4.67}}, "run_times": ["r²SCAN+rVV10 relaxation, perturbation theory with a field and Allen–Feldman sums in our DFT code (100 atoms): 350 s on 16 vCPUs (AMD EPYC)."]}